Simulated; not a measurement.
{"formula": "Ag12InAl3", "space_group": "P4/mmm", "property": "Bader charges", "method": {"name": "r²SCAN, with Bader's analysis of the density", "program": "our DFT code", "known_error": "In our tests on over 100 crystals, our DFT code's and VASP's mean charges of an element differed by 0.01 e in the median, and by about 0.3 e at most, in perchlorates, where our DFT code's match a calculation with all the electrons."}, "notes": ["Sites are numbered by element in the order of the structure's list, and are given only where an element's atoms differ by 0.05 e or more.", "A Bader charge is not an oxidation state: in a salt it's usually smaller, and in an alloy it also counts how the atoms share the space.", "Our own script averages the atoms' charges, and gives any maximum of the density on a bond between two like atoms of a non-metal or metalloid to those atoms.", "Electrons between the atoms, as in an electride, count as an atom's unless the density has a maximum there."], "values": {"mean_charges_e": {"Ag": -0.29, "In": 0.44, "Al": 1.01}, "charges_of_unlike_sites_e": {"Ag1": -0.17, "Ag2": -0.27, "Ag3": -0.27, "Ag4": -0.25, "Ag5": -0.37}, "mean_basin_volumes_Å3": {"Ag": 18.2, "In": 18.2, "Al": 12.0}}, "structure": {"cell": {"a": 4.125, "c": 16.053}, "sites": [["Ag", "1a", 0, 0, 0], ["Ag", "1b", 0, 0, 0.5], ["Ag", "2g", 0, 0, 0.2554], ["Ag", "4i", 0, 0.5, 0.1331], ["Ag", "4i", 0, 0.5, 0.3778], ["In", "1c", 0.5, 0.5, 0], ["Al", "1d", 0.5, 0.5, 0.5], ["Al", "2h", 0.5, 0.5, 0.2552]], "relaxed_in": "r²SCAN", "starting_structure": "a calculated one from the Alexandria database"}, "ground_state": {"method": "r²SCAN", "program": "our DFT code", "energy_above_hull_meV_per_atom": 39, "magnetic_order": "none"}, "run_times": {"this_property": ["Our DFT code, r²SCAN single point with Bader charges (16 atoms, 726 k-points): 19 s on 16 vCPUs (AMD EPYC)."]}}